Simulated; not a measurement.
{"formula": "Tl2CuMnCl6", "space_group": "I4/m", "property": "band gap and magnetic moments under pressure", "method": {"name": "r²SCAN+U (U = 1.7 eV on Mn), from cells of slightly less and more volume with the shape and atoms relaxed, at 0 K", "program": "dft", "known_error": "In our tests of r²SCAN on nine mostly stiff crystals without moments, the gap's dE/d ln V was on average 1.0 eV from the measured one and its dE/dP 7 meV per GPa, though a soft crystal's error per GPa can be many times that, and those tests say nothing of a magnet's slopes."}, "notes": ["The slopes leave out spin–orbit coupling, which can change them.", "The remaining notes are on the crystal's structure and ground state.", "r²SCAN binds monovalent Cu in halides too weakly against divalent Cu and the metal, by 0.3 to 0.5 eV for each Cu atom in our tests against measurement. So it makes the real CuCl, CuBr and CuI unstable, and halides with less Cu too stable.", "r²SCAN+U can choose the wrong magnetic order, or give one to a crystal that really has none."], "caution": "The crystal's structure or ground state is in some doubt; see the notes after the results.", "structure": {"cell": {"a": 6.768, "c": 10.655}, "sites": [["Tl", "4d", 0, 0.5, 0.25], ["Cu", "2a", 0, 0, 0], ["Mn", "2b", 0, 0, 0.5], ["Cl", "4e", 0, 0, 0.2719], ["Cl", "8h", 0.1952, 0.2792, 0]], "relaxed_in": "r²SCAN+U (U = 1.7 eV on Mn)", "starting_structure": "a calculated one from the Alexandria database"}, "values": {"gap_slope_with_pressure_meV_per_GPa": -186, "gap_slope_with_log_volume_eV": 5.45, "least_direct_gap_slope_with_log_volume_eV": 3.82, "log_moment_slope_with_log_volume": 0.23, "hydrostatic_bulk_modulus_GPa": 29.3}, "ground_state": {"method": "r²SCAN+U", "program": "dft", "energy_above_hull_meV_per_atom": 11, "band_gap_eV": 0.35, "band_gap_with_spin_orbit_eV": 0.35, "magnetic_order": "ferrimagnetic"}, "notes_on_the_results": {"notes": ["With 1% less and more volume (steps of 0.01 in ln V), and the shape and atoms relaxed, in the same magnetic order, the pressure changes by +0.30 and −0.28 GPa, which is a bulk modulus of 29.3 GPa. Each 1% of volume changes a by 0.18% and c by 0.64%.", "The r²SCAN+U gap changes by −56 meV when squeezed and by +53 meV when stretched, so dE/d ln V is 5.45 eV and dE/dP is −185.9 meV per GPa.", "The least direct gap changes by −39 meV when squeezed and by +38 meV when stretched, so its dE/d ln V is 3.82 eV and its dE/dP is −130.5 meV per GPa.", "The integral of the spin density's size, which is 0.56 μB per atom, changes by −0.23% when squeezed and by +0.23% when stretched, so d ln m/d ln V is 0.23. The net moment doesn't change.", "The remaining notes are on the crystal's structure and ground state.", "The crystal's relaxation began in space group C2/m with 10 atoms in the primitive cell, and ended within 0.03 Å of the higher symmetry of space group I4/m.", "The gap depends on the magnetic order: on the k-points of the final runs in r²SCAN+U, an order with opposed spins at +2.1 meV per Mn has a gap about 0.3 eV wider than the given order's.", "The crystal has moments on Cu, which has no U, and in our tests on such compounds the gap in r²SCAN+U was typically a third of HSE06's."]}, "run_times": {"this_property": ["r²SCAN+U relaxation in a fixed cell, 9 runs (40 atoms, 48 k-points, spin-polarised): from 51 s (1 step) to 5.0 min (4 steps) on 16 vCPUs, summing to 20 min.", "r²SCAN+U single point, 3 runs (10 atoms, 210 k-points, spin-polarised): 12 to 16 s each on 16 vCPUs (AMD EPYC), summing to 40 s.", "r²SCAN+U single point with band energies, 3 runs (10 atoms, 210 k-points, bands at 99 k-points, spin-polarised): 14 to 26 s each on 16 vCPUs, summing to 56 s.", "Together these used 5.7 vCPU-hours."]}}